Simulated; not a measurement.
{"formula": "NaLiP2O6", "space_group": "C2/c", "property": "band gap", "method": {"name": "HSE06, without phonons or spin–orbit coupling, but for the values that name the coupling", "program": "dft"}, "notes": ["Coordinates of k are in the reciprocal axes of the conventional cell."], "values": {"band_gap_eV": 7.66, "gap_type": "indirect", "valence_top_at": "zone-boundary point k = (0, 1, 0)", "conduction_bottom_at": "Γ", "least_direct_gap_eV": 7.8, "least_direct_gap_at": "Γ", "band_gap_with_spin_orbit_eV": 7.66}, "structure": {"cell": {"a": 9.869, "b": 9.849, "c": 4.931, "beta": 107.35}, "sites": [["Na", "4e", 0, 0.1068, 0.25], ["Li", "4e", 0, 0.7737, 0.25], ["P", "8f", 0.2027, 0.4134, 0.2083], ["O", "8f", 0.1199, 0.2877, 0.1115], ["O", "8f", 0.1387, 0.0902, 0.6987], ["O", "8f", 0.1493, 0.4737, 0.4621]], "relaxed_in": "r²SCAN", "starting_structure": "a calculated one from the Alexandria database"}, "ground_state": {"method": "r²SCAN", "program": "dft", "energy_above_hull_meV_per_atom": 15, "band_gap_eV": 6.44, "magnetic_order": "none"}, "notes_on_the_results": {"notes": ["Spin–orbit coupling doesn't change the gap in r²SCAN on this structure, and so is taken not to change HSE06's."], "on_the_method": {"known_error": "In our tests on 19 crystals other than halides to which it gave over 6 eV, HSE06 missed the measured gap, mostly an edge of absorption, by 0.65 eV on average, and was usually too narrow."}}, "run_times": {"this_property": ["HSE06 single point with band energies (20 atoms, 24 k-points, bands at 2 k-points): 40 s on 16 vCPUs (Intel Xeon).", "r²SCAN+SOC single point with band energies (20 atoms, 45 k-points, with a search for the band edges over many further k-points): 15 s on 16 vCPUs (Intel Xeon).", "Together these used 15 vCPU-minutes.", "Of these, the runs added for a study of the band edges with spin–orbit coupling (methods run: r²SCAN+SOC) used 4.0 vCPU-minutes.", "A calculation may also rest on runs that weren't added for it."]}}